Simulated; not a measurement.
{"formula": "CuSb2", "space_group": "Pnnm", "property": "relaxed structure and formation energy", "method": {"name": "r²SCAN", "program": "dft", "known_error": "On compounds other than oxides and halides in our tests, it missed measured formation enthalpies by 0.06 eV per atom and volumes by 1.6% on average. Its competing phases and elements may have used any of our builds. Put on one zero, their energies agreed within 0.13 meV per atom in nine of ten, but about one magnetic run in fifty ended in another state."}, "notes": ["The values with spin–orbit coupling rest on a further run, with no atom moved. All the others leave it out.", "The hull is built from a list of measured and predicted phases of these elements, in the same method. Most of those were relaxed by a learned potential and then loosely by DFT, which in a few left the potential's cell as it was.", "In our tests the cohesive energies of 22 transition metals missed by 0.4 eV per atom on average, and a compound carries its elements' errors in proportion.", "The states at the Fermi level are averaged over about 0.1 eV.", "The formation energy is relative to fcc Cu and rhombohedral Sb."], "caution": "Some of these results are doubtful; see the notes after them.", "values": {"formation_energy_eV_per_atom": 0.088, "energy_above_hull_meV_per_atom": 88, "cohesive_energy_eV_per_atom": 2.91, "band_gap_eV": 0.0, "states_at_fermi_level_per_eV_per_atom": 0.42, "unenhanced_sommerfeld_coefficient_mJ_per_K2_per_mol_of_atoms": 0.99, "density_g_per_cm3": 7.36, "volume_Å3_per_atom": 23.1, "magnetic_order": "none", "formation_energy_with_spin_orbit_eV_per_atom": 0.089, "band_gap_with_spin_orbit_eV": 0.0, "states_at_fermi_level_with_spin_orbit_per_eV_per_atom": 0.42, "dimensions_of_bonding": 3, "is_polar": false, "nearest_neighbours_Å": {"Cu–Sb": 2.63}, "neighbours": {"Cu": "6 Sb (2 at 2.63 and 4 at 2.66 Å) [octahedron, angles 81 to 99°]", "Sb": "3 Cu (1 at 2.63 and 2 at 2.66 Å) and 1 Sb at 2.92 Å"}, "lowest_mixture_of_other_formulas": [{"formula": "Sb", "share_of_atoms": 0.667}, {"formula": "Cu", "share_of_atoms": 0.333}], "energy_above_that_mixture_meV_per_atom": 88}, "structure": {"cell": {"a": 5.275, "b": 6.493, "c": 4.047}, "sites": [["Cu", "2a", 0, 0, 0], ["Sb", "4g", 0.2189, 0.3631, 0]], "relaxed_in": "r²SCAN", "before_relaxation": {"source": "a calculated one from the Alexandria database", "space_group": "Pnnm", "cell": {"a": 5.446, "b": 6.474, "c": 4.014}, "sites": [["Cu", "2a", 0, 0, 0], ["Sb", "4g", 0.2167, 0.3641, 0]]}}, "notes_on_the_results": {"notes": ["DFT reaches this structure both by itself and after a learned potential has taken the relaxation's first steps. No distortion of lower symmetry was looked for, except any that an order of spins or orbitals brings, so the crystal may be unstable against one.", "Another structure of this formula, one built by analogy with a form of CuP₂, in space group P2_1/c, lies 2 meV per atom below the crystal, which counts as a tie, and its volume is about 12% larger.", "No lower state came from starting with parallel or opposed spins."]}, "run_times": {"relaxation_and_ground_state": ["The learned potential PET-MAD, first guess at the structure, which DFT may not use (6 atoms): 17 s on 4 vCPUs (Intel Xeon).", "r²SCAN single point, 11 runs: from 4 s (6 atoms, 240 k-points, light settings) to 32 s (12 atoms, 120 k-points, spin-polarised, light settings) on 4 vCPUs, summing to 2.9 min.", "r²SCAN single point, 3 runs (12 atoms, spin-polarised, light settings): from 5 s (147 k-points) to 6 s (144 k-points) on 16 vCPUs (AMD EPYC), summing to 17 s.", "r²SCAN relaxation, 2 runs (6 atoms): 17 s (120 k-points, 5 steps) and 31 s (280 k-points, 6 steps) on 4 vCPUs (Intel Xeon).", "r²SCAN relaxation (6 atoms, 630 k-points, 7 steps): 11 s on 16 vCPUs (AMD EPYC).", "r²SCAN single point with band energies (6 atoms, 320 k-points, bands at 290 k-points): 7 s on 16 vCPUs (AMD EPYC).", "r²SCAN single point with density of states (6 atoms, 180 k-points, 1,440-point k-mesh for the density of states): 27 s on 4 vCPUs (Intel Xeon).", "r²SCAN+SOC single point with density of states (6 atoms, 180 k-points, 1,440-point k-mesh for the density of states): 17 s on 16 vCPUs (AMD EPYC).", "Together these used 32 vCPU-minutes."]}}